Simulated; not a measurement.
{"formula": "HfRhPdAu", "space_group": "Pmmm", "property": "electric field gradients and quadrupole couplings", "method": {"name": "r²SCAN", "program": "our DFT code", "known_error": "These runs use's own PAW data, which differ from the ground state's."}, "notes": ["The gradients are for atoms at rest. Vzz is the tensor's principal value of largest size. A coupling is the size of eQVzz/h, for the isotope's tabulated quadrupole moment Q (Stone, IAEA, INDC(NDS)-0833, 2021).", "Spin–orbit coupling is left out, which can move the gradients at and beside Hf and Au. In our tests it moved some heavy elements' by next to nothing, and Bi's in Bi₂Se₃ by over half."], "caution": "Some of these results are doubtful; see the notes after them.", "values": {"sites": {"Hf": {"Vzz_1e21_V_per_m2": -2.35, "asymmetry": 0.92, "isotope": "177Hf", "quadrupole_coupling_size_MHz": 191, "highest_NQR_line_MHz": 37.2}, "Rh": {"Vzz_1e21_V_per_m2": -8.67, "asymmetry": 0.05}, "Pd": {"Vzz_1e21_V_per_m2": -7.22, "asymmetry": 0.48, "isotope": "105Pd", "quadrupole_coupling_size_MHz": 115, "highest_NQR_line_MHz": 33.2}, "Au": {"Vzz_1e21_V_per_m2": 9.62, "asymmetry": 0.95, "Vzz_axis": "along b", "isotope": "197Au", "quadrupole_coupling_size_MHz": 127, "highest_NQR_line_MHz": 72.5}}}, "structure": {"cell": {"a": 3.82, "b": 4.001, "c": 4.207}, "sites": [["Hf", "1a", 0, 0, 0], ["Rh", "1f", 0.5, 0.5, 0], ["Pd", "1d", 0.5, 0, 0.5], ["Au", "1g", 0, 0.5, 0.5]], "relaxed_in": "r²SCAN", "starting_structure": "a calculated one from the Alexandria database"}, "ground_state": {"method": "r²SCAN", "program": "our DFT code", "energy_above_hull_meV_per_atom": 0, "magnetic_order": "none"}, "notes_on_the_results": {"notes": ["By Löwdin's projections in our DFT code, Au's d orbitals hold 9.55 electrons, and dxy + dx²−y² − (dxz + dyz)/2 − dz² is +0.02, with z along the axis of Vzz. These counts move charge from anions to cations, so they compare only between sites with like neighbours, and to about 0.03 electron. A positive imbalance makes Vzz more positive, but uneven p orbitals, which aren't counted, often outweigh it.", "The gradient at Pd is what is left of large parts that cancel. In our repeats of gradients over 0.3 × 10²¹ V/m² that passed our other checks, our DFT code's and VASP's sizes differed by over a quarter at 3 of 36 sites of Pd.", "The gradient at Au is less sure than the known error says. Those of linear gold(I) were 11 to 38% too small, and those of square-planar gold(III) up to 1.9 mm/s off, most of all where the measured one is near zero.", "At Hf, Rh and Pd, a coarser mesh of k-points may change the gradient by up to a quarter, or by 0.04 × 10²¹ V/m² where it is small.", "Where the asymmetry is near 1, Vzz's sign and axis say little.", "The remaining notes are on the crystal's structure and ground state.", "Spin–orbit coupling takes the ground state's density of states at the Fermi level from 0.13 to 0.10 per eV per atom."]}, "run_times": {"this_property": ["Our DFT code, r²SCAN single point with electric field gradients (4 atoms, 15,120 k-points): 41 s on 16 vCPUs (Intel Xeon).", "Our DFT code, r²SCAN single point with electric field gradients on a coarser k-mesh as a check (4 atoms, 5,880 k-points): 1.8 min on 4 vCPUs (Intel Xeon).", "Our DFT code, r²SCAN single point (4 atoms, 3,168 k-points): 40 s on 4 vCPUs (AMD EPYC).", "Together these used 21 vCPU-minutes."]}}